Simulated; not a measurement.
{"formula": "Ca6Si2ON", "space_group": "Fm-3m", "property": "electric field gradients and quadrupole couplings", "method": {"name": "r²SCAN", "program": "dft", "known_error": "In our tests on 74 crystals, 83 quadrupole couplings of various elements lay typically 10% from the measured ones, and within 25% four times in five, though small ones can be far off."}, "notes": ["The gradients are for atoms at rest. Vzz is the tensor's principal value of largest size. A coupling is the size of eQVzz/h, for the isotope's tabulated quadrupole moment Q (Stone, IAEA, INDC(NDS)-0833, 2021)."], "values": {"sites": {"Ca": {"Vzz_1e21_V_per_m2": -6.92, "asymmetry": 0.0, "Vzz_axis": "along ⟨100⟩ (along its bonds to N and O)", "isotope": "43Ca", "quadrupole_coupling_size_MHz": 6.83, "highest_NQR_line_MHz": 1.46}, "Si": {"Vzz_1e21_V_per_m2": 0.0}, "O": {"Vzz_1e21_V_per_m2": 0.0}, "N": {"Vzz_1e21_V_per_m2": 0.0}}}, "structure": {"cell": {"a": 9.473}, "sites": [["Ca", "24e", 0.2518, 0, 0], ["Si", "8c", 0.25, 0.25, 0.25], ["O", "4a", 0, 0, 0], ["N", "4b", 0.5, 0.5, 0.5]], "relaxed_in": "r²SCAN", "starting_structure": "a calculated one from the Alexandria database"}, "ground_state": {"method": "r²SCAN", "program": "dft", "energy_above_hull_meV_per_atom": 19, "magnetic_order": "none"}, "notes_on_the_results": {"notes": ["Among the atoms of Ca, Vzz lies along 3 different directions."]}, "run_times": {"this_property": ["r²SCAN single point with electric field gradients, 2 runs (10 atoms): 9 s (1,024 k-points) and 14 s (12×12×12 k-mesh) on 4 vCPUs (AMD EPYC)."]}}